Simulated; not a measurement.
{"formula": "CsReBr4", "space_group": "Pbca", "property": "effective masses", "method": {"name": "r²SCAN+rVV10 without spin–orbit coupling or phonons, as the bare bands' conductivity masses, averaged over each edge's carriers at 300 K", "program": "The DFT code and BoltzTraP2 26.3.1"}, "notes": ["A carrier's mass is the harmonic mean over directions.", "The distance to the next band is the least at one k-point, among the states within 0.1 eV of the edge.", "Spin–orbit coupling on its heavy atoms can change the masses markedly.", "The moments are held in their order, which a real crystal may have lost at 300 K. Another order, even of nearly the same energy, can halve or double a heavy mass.", "Values are capped at 50 mₑ. A heavier mass is only rough, and the interpolation's noise can make it far too light.", "Coordinates of k are in the reciprocal axes of the conventional cell.", "The remaining notes are on the crystal's structure and ground state.", "Without a U, the gap in r²SCAN+rVV10 of a compound with moments on an open d shell can be several times too narrow.", "The magnetic orders were compared without spin–orbit coupling, which is strong on Re, and can change which is lowest.", "r²SCAN+rVV10 can choose the wrong magnetic order, or give one to a crystal that really has none."], "caution": "Some of these results are doubtful; see the notes after them.", "values": {"electron_mass_mₑ": 23, "electron_masses_by_direction_mₑ": {"along b": 13, "along a": 24, "along c": "over 50"}, "electron_density_of_states_mass_mₑ": 12, "effective_density_of_conduction_states_at_300_K_per_cm3": 1e+21, "conduction_bottom_at": "zone-boundary point k = (0, 0.5, 0)", "distance_to_the_next_conduction_band_of_its_spin_eV": 0.0, "hole_mass_mₑ": 5.4, "hole_masses_by_direction_mₑ": {"along b": 3.8, "along a": 4.4, "along c": 15}, "hole_density_of_states_mass_mₑ": 4.8, "effective_density_of_valence_states_at_300_K_per_cm3": 2.6e+20, "valence_top_at": "Γ", "distance_to_the_next_valence_band_of_its_spin_eV": 0.0}, "structure": {"cell": {"a": 10.314, "b": 12.296, "c": 12.778}, "sites": [["Cs", "8c", 0.1753, 0.1998, 0.1398], ["Re", "8c", 0.0599, 0.0156, 0.4286], ["Br", "8c", 0.0304, 0.2139, 0.3964], ["Br", "8c", 0.0868, 0.0094, 0.7245], ["Br", "8c", 0.1482, 0.6647, 0.8803], ["Br", "8c", 0.2206, 0.5587, 0.4972]], "relaxed_in": "r²SCAN+rVV10", "starting_structure": "a measured one from the Crystallography Open Database"}, "ground_state": {"method": "r²SCAN+rVV10", "program": "dft", "energy_above_hull_meV_per_atom": 52, "magnetic_order": "antiferromagnetic"}, "notes_on_the_results": {"notes": ["Electrons, whose edge lies at the zone-boundary point k = (0, 0.5, 0): 13.1 mₑ along b, 23.5 along a and 100 along c, with a harmonic mean of 23.3. Their density-of-states mass, with all bands and valleys, is 11.7 mₑ. At the edge's own wavevector, the next band of its spin lies 0.01 eV higher. Among the states within 0.1 eV of the edge, that vertical distance falls to zero.", "The gap of these bands, 1.50 eV, is well under HSE06's, 2.51, so their edges may be other states than the real ones, or have other shapes."], "on_the_method": {"known_error": "We have no test on magnets or on bands as narrow as its electrons' and holes', whose masses depend strongly on the functional, and whose real carriers often hop as small polarons."}}, "run_times": {"this_property": ["r²SCAN+rVV10 single point with band energies, 8 runs (48 atoms, 36 k-points, spin-polarised): from 94 s (bands at 4 k-points) to 11 min (bands at 160 k-points) on 16 vCPUs (AMD EPYC), summing to 55 min.", "BoltzTraP2, band interpolation and Boltzmann transport (48 atoms, 16 bands, 126 irreducible k-points): 4 s on 4 vCPUs (Intel Xeon).", "Together these used 15 vCPU-hours."]}}